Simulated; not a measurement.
{"kind": "a ferroelectric domain wall's energy and its barrier to moving", "material": "ZrO₂", "phase": "the polar orthorhombic phase (Pca2₁), with its long axis a, its polar and spacer layers of oxygen stacked along b, and its polar axis c. Its non-polar parent is taken as the cubic fluorite", "condition": "a bulk crystal strained across its polar axis, by −2% in both directions, with c relaxed, as in a film", "wall": "180° wall on (100), with the tetragonal pattern kept and the polar layers shifted by half a cell", "domains": "B is A under the operation (a,−b,−c) about a cation's site of the cubic fluorite. The tetragonal pattern is the oxygen columns' alternating shift along a.", "route": "As the wall moves, each oxygen stays within its own tetrahedron of cations.", "method": "Plane-wave PAW DFT at 0 K, with no applied field and no zero-point energy, in our DFT code, whose builds are named with the runs below. The main method is r²SCAN+rVV10, on whose forces the structures were relaxed. The periodic cell has 120 sites and two walls, and is 52 Å long. Its first two vectors are the single domain's, and its third was free, under that domain's own stress, so that the energies are enthalpies. The two domains were joined at a plane and relaxed, from 1 start. The learned potential PET-MAD then relaxed 15 shaken or shifted copies of one wall, and found no other low form that passed our tests. The step is a climbing elastic band of 7 images, on which one wall moves by 2.58 Å to its next like place, everywhere at once. PET-MAD relaxed 4 starting paths, and DFT 2 of them, with steps that the potential proposed. For those starts and steps, a rough term for long-range electric fields was added to the potential. All that was done again in r²SCAN and PBEsol, each from its own relaxed crystal. The values in LDA and HSE06 are single points on the main method's structures, stretched to each one's own lattice, which tend to agree better than separate relaxations would. Our DFT code's energies are on a 4×4×1 k-mesh through Γ, where the relaxations had it shifted, at a cutoff of 540 eV (510 in HSE06). Its search for lower electronic states was on for each of those points, which were closed shells, without spin. A real wall moves far more easily, by small nuclei and with the help of heat.", "numerical_checks": "In a few early wurtzites and PbTiO₃, VASP's wall energies and barriers on the same structures lay within 3% of these. In 19 walls a search three times as wide changed no energy by over 0.1%, and lowered no barrier by over 3.4 mJ/m² (7%). In short cells of 17 wurtzites and PbTiO₃ the RPA's wall energies lay 3 to 14% over r²SCAN's, and its barriers within 9%. In AgI, CuI and CuBr its energies were 25 to 290% higher, and its barriers up to 41%. In nine fluorites its energies lay within 3%, but for the Pbca wall's, which were about 10 mJ/m² (35 to 71%) lower, and its barriers were up to 54% higher. In longer cells GaN's values moved by under 1%, and the energy and barrier of PbTiO₃'s 90° wall by 1.5 and 11%.", "series": ["The 180° wall on (100), with the tetragonal pattern kept and the polar layers shifted by half a cell, moving so that each oxygen stays within its own tetrahedron of cations, in bulk ZrO₂ that is strained across its polar axis, changing the biaxial strain"], "lab_check": "No measured wall energy, barrier or binding energy was found for HfO₂ or ZrO₂, so these values are unchecked. Of the first twelve 180° walls calculated in Hf₀.₅Zr₀.₅O₂, the main method's lowest is the one that is locally Pbca, which is the one that has been imaged (PMC8814215). That is a weak test, since earlier calculations agree. A preprint's line scans find more La at two of HfO₂'s walls than in the domains (arXiv:2603.15041), and our mark, set beforehand, was that La paired with a vacancy binds by over 0.05 eV at more than half of the walls. It does so at four of the six that were calculated, one of them by only 0.07 eV, and the other two give no binding, since the vacancy hops. That too is weak, as it tests only a sign, and our rule for telling a hop was settled after those runs.", "doubts": ["Some of these results are doubtful; see the notes after them."], "wall_energy_mJ_per_m2": {"r²SCAN+rVV10": 407.6, "r²SCAN": 401.2, "PBEsol": 367.6, "LDA": 312.1, "HSE06": 375.4}, "barrier_to_one_step_mJ_per_m2": {"r²SCAN+rVV10": 5.3, "r²SCAN": 4.1, "LDA": 26.9}, "frame": "The wall lies in the xy plane, with the domain A above it and B below, and a step moves it upwards, so that B grows. From the non-polar parent, A's cations are shifted against its anions towards +x, and B's towards −x, and at a 90° wall both towards +z as well. A row is a line of atoms along x.", "in_r²SCAN+rVV10": {"single_domain": {"lattice_Å": {"a": 5.166, "b": 4.959, "c": 5.152}, "tensile_stress_GPa": {"a": -10.2, "b": -9.5, "c": 0.0}, "change_of_polarisation_as_the_wall_passes_by_Berry_phases_µC_per_cm2": 121.3}, "expansion_across_the_wall_pm": -10, "offset_of_A's_cation_lattice_from_B's_along_x_and_y_pm": [-5, -7], "rows_across_the_wall": {"columns": "element, height above the wall (Å), shift along x (Å) from the middle of its four cations in the cubic parent", "rows": ["O -7.7 0.025", "O -7.7 0.518", "O -5.1 0.022", "O -5.1 0.394", "O -2.6 0.001", "O -2.6 0.075", "O 0.0 0.027", "O 0.0 -0.026", "O 2.6 -0.071", "O 2.6 -0.001", "O 5.2 -0.391", "O 5.2 -0.021", "O 7.8 -0.516", "O 7.8 -0.025"]}, "bonds_and_charges": {"about": "An ion's neighbours are the counter-ions within 1.27 times the mean of its three shortest bonds.", "in_a_domain": {"Zr": {"ions_by_number_of_neighbours": {"7": 4}, "shortest_mean_longest_bond_Å": [2.017, 2.143, 2.223], "least_and_most_Bader_charge": [2.69, 2.69]}, "O": {"least_and_most_Bader_charge": [-1.35, -1.34]}}, "within_2.9_Å_of_the_wall": {"O": {"least_and_most_Bader_charge": [-1.36, -1.33]}, "Zr": {"ions_by_number_of_neighbours": {"8": 4}, "shortest_mean_longest_bond_Å": [2.044, 2.203, 2.439], "least_and_most_Bader_charge": [2.69, 2.7]}}, "the_same_at_the_top_of_the_step": {"Zr": {"ions_by_number_of_neighbours": {"7": 2, "8": 4}, "shortest_mean_longest_bond_Å": [2.017, 2.187, 2.422], "least_and_most_Bader_charge": [2.68, 2.7]}, "O": {"least_and_most_Bader_charge": [-1.36, -1.33]}}}, "step": {"wall's_area_in_the_cell_Å2": 25.6, "images'_energies_meV": [0, 3, 8, 7, 7, 9, 6, 1, -3], "share_of_the_step's_dipole_by_formal_charges": [0.0, 0.13, 0.26, 0.37, 0.5, 0.62, 0.74, 0.86, 1.0], "furthest_move": "O, by 0.44 Å", "order": "The cell's 2 moving rows go one after another.", "field_that_would_tilt_every_image_below_the_start_to_first_order_MV_per_cm": 0.59}}, "in_r²SCAN": {"lattice_Å": {"a": 5.18, "b": 4.97, "c": 5.164}, "tensile_stress_GPa": {"a": -9.8, "b": -9.5, "c": 0.0}, "change_of_polarisation_as_the_wall_passes_by_Berry_phases_µC_per_cm2": 118.0}, "in_PBEsol": {"lattice_Å": {"a": 5.151, "b": 4.949, "c": 5.142}, "tensile_stress_GPa": {"a": -9.8, "b": -9.2, "c": 0.0}, "change_of_polarisation_as_the_wall_passes_by_Berry_phases_µC_per_cm2": 122.0}, "band_edges": {"about": "On the k-mesh, with the potentials lined up in the middles of the domains.", "r²SCAN+rVV10": {"gap_of_a_single_domain_eV": 4.371, "gap_of_the_cell_with_walls_eV": 4.339, "shifts_of_its_valence_and_conduction_edges_eV": [0.04, 0.01]}, "HSE06": {"gap_of_a_single_domain_eV": 5.497, "gap_of_the_cell_with_walls_eV": 5.484, "shifts_of_its_valence_and_conduction_edges_eV": [0.04, 0.03]}}, "structure_in_r²SCAN+rVV10": {"about": "The atoms within 5.5 Å of the plane where the domains were joined, in Å.", "cell": [[5.152, 0.0, 0.0], [0.0, 4.959, 0.0], [0.0, 0.0, 51.464]], "atoms": ["Zr 0.006 0.114 -4.974", "Zr 2.598 2.436 -5.247", "O 1.708 3.980 -4.278", "O 4.245 4.024 -3.387", "O 1.322 1.416 -3.660", "O 3.886 1.433 -3.963", "Zr -0.022 2.468 -2.451", "Zr 2.596 0.056 -2.596", "O 1.386 3.711 -1.554", "O 3.921 3.678 -0.984", "O 1.292 1.231 -1.064", "O 3.866 1.229 -1.433", "Zr 0.002 0.007 0.014", "Zr 2.586 2.481 0.016", "O 1.266 3.711 1.054", "O 3.835 3.715 1.510", "O 1.313 1.247 1.519", "O 3.896 1.242 1.065", "Zr -0.008 2.476 2.557", "Zr 2.576 -0.008 2.560", "O 1.286 3.725 3.637", "O 3.864 3.727 4.007", "O 1.196 1.244 4.127", "O 3.813 1.277 3.559", "Zr -0.018 -0.057 5.169", "Zr 2.600 2.489 5.025"]}, "notes_on_the_results": {"doubts": ["In r²SCAN+rVV10: Even in the middles of the domains, atoms lie up to 0.07 Å from the perfect crystal's places, so the two walls may feel each other.", "In PBEsol: Even in the middles of the domains, atoms lie up to 0.09 Å from the perfect crystal's places, so the two walls may feel each other.", "In PBEsol: The wall didn't rest at its next place, so it has no barrier here.", "So flat a band is near the limit of its relaxation. "]}, "run_times": ["r²SCAN+rVV10 relaxation of the unit cell in our DFT code, with starts or steps proposed by the learned potential PET-MAD, and its Berry phases, 2 runs (12 atoms): 42 to 45 s each on 8 vCPUs (AMD EPYC).", "r²SCAN+rVV10 relaxations and elastic bands of a clean wall in our DFT code, with starts or steps proposed by the learned potential PET-MAD and a rough term for long-range fields (120 atoms): 2,314 s on 16 vCPUs (AMD EPYC).", "r²SCAN+rVV10 single points in our DFT code, with a search for lower electronic states (120 atoms): 389 s on 16 vCPUs (AMD EPYC).", "LDA relaxation of the unit cell in our DFT code, with starts or steps proposed by the learned potential PET-MAD, and its Berry phases, 2 runs (12 atoms): 42 to 87 s each on 8 vCPUs (AMD EPYC).", "LDA single points in our DFT code, with a search for lower electronic states (120 atoms): 165 s on 16 vCPUs (AMD EPYC).", "HSE06 relaxation of the unit cell in our DFT code, with starts or steps proposed by the learned potential PET-MAD, 2 runs (12 atoms): 51 to 79 s each on 8 vCPUs (AMD EPYC).", "HSE06 single points in our DFT code, with a search for lower electronic states (120 atoms): 82 s on one H200.", "r²SCAN relaxation of the unit cell in our DFT code, with starts or steps proposed by the learned potential PET-MAD, and its Berry phases, 2 runs (12 atoms): 49 to 94 s each on 8 vCPUs (AMD EPYC).", "r²SCAN relaxations and elastic bands of a clean wall in our DFT code, with starts or steps proposed by the learned potential PET-MAD and a rough term for long-range fields (120 atoms): 2,117 s on 16 vCPUs (AMD EPYC).", "r²SCAN single points in our DFT code, with a search for lower electronic states (120 atoms): 459 s on 16 vCPUs (AMD EPYC).", "PBEsol relaxation of the unit cell in our DFT code, with starts or steps proposed by the learned potential PET-MAD, and its Berry phases, 2 runs (12 atoms): 51 to 74 s each on 8 vCPUs (AMD EPYC).", "PBEsol relaxations and elastic bands of a clean wall in our DFT code, with starts or steps proposed by the learned potential PET-MAD and a rough term for long-range fields (120 atoms): 769 s on 16 vCPUs (Intel Xeon).", "PBEsol single points in our DFT code, with a search for lower electronic states (120 atoms): 81 s on 16 vCPUs (AMD EPYC)."]}